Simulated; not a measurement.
{"formula": "PaNiAs", "space_group": "P-6m2", "property": "orbital make-up of the electronic states", "method": {"name": "r²SCAN, with Löwdin's projections of the states", "program": "our DFT code", "known_error": "In our tests on 61 crystals, our DFT code and VASP agreed within 0.05 eV on a centre and 1 point on a share nine times in ten, but another choice of orbitals often changes a share by 10 to 60% of itself, and typically moves a centre by 0.1 eV, or by 0.3 for an early metal's d and 0.7 for a metal's p."}, "notes": ["Our DFT code projects the states on free atoms' orbitals, made orthogonal by Löwdin's method, and our own script averages over energy, so counts and shares are approximate.", "A shell's centre is the mean energy of the middle 80% of its filled states, over all its element's atoms, and its marks are the means around their 10% and 90% points. Its count includes its share of the bonds, so a formally empty shell has one too.", "Energies are from the Fermi level, and states are counted down to −12 eV, or −17 for Pa 6d, As 4s and As 4p. A shell may have gaps between its marks, so its centre is a mean and needn't be a level. Weight in a distant band can pull a mark far out, and the centre too.", "In reality the 5f states of Pa are much changed by spin–orbit coupling and by correlation, which are left out, so their figures are only a rough guide.", "Densities of states are of both spins, and are converged to about 5%, except beside narrow peaks and in dips. Those at the Fermi level are averaged over about 0.1 eV, so beside a steep edge they take in its tail.", "The rest of the states lies in shells that aren't named, such as most elements' outer s, or in no orbital, as between the atoms. Most metals' empty p shells aren't projected on, so their neighbours' counts and shares take in part of that weight.", "The d shell of Pa is wide enough to take in part of the neighbours' states, so its weight in the filled states and at the Fermi level can be too high.", "The remaining notes are on the crystal's structure and ground state.", "Few compounds of Pa have been made, so a missing competing phase is likelier than usual.", "DFT can miss strong correlation in the 5f bands of protactinium, so the real states at the Fermi level may be quite different."], "caution": "The crystal's structure or ground state is in some doubt; see the notes after the results.", "structure": {"cell": {"a": 3.99, "c": 3.917}, "sites": [["Pa", "1a", 0, 0, 0], ["Ni", "1d", "1/3", "2/3", 0.5], ["As", "1f", "2/3", "1/3", 0.5]], "relaxed_in": "r²SCAN", "starting_structure": "a calculated one from the Open Quantum Materials Database"}, "values": {"filled_shells": {"Pa 6d": {"electrons_per_atom": 3.3, "centre_eV": -2.95, "lower_mark_eV": null, "upper_mark_eV": -0.3}, "Pa 5f": {"electrons_per_atom": 1.6, "centre_eV": -1.37, "lower_mark_eV": -3.9, "upper_mark_eV": -0.3}, "Ni 3d": {"electrons_per_atom": 8.7, "centre_eV": -2.56, "lower_mark_eV": -4.2, "upper_mark_eV": -1.5}, "As 4s": {"electrons_per_atom": 1.4, "centre_eV": -12.01, "lower_mark_eV": -12.4, "upper_mark_eV": -9.0}, "As 4p": {"electrons_per_atom": 3.5, "centre_eV": -4.26, "lower_mark_eV": -6.1, "upper_mark_eV": -1.5}}, "states_at_the_fermi_level_per_eV_per_atom": 0.19, "mean_states_per_eV_per_atom_in_ranges_from_the_fermi_level": {"−1.5 to 0 eV": 0.71, "−0.3 to 0 eV": null, "0 to 0.3 eV": null, "0 to 1.5 eV": 2.88}, "shares_at_the_fermi_level_percent": {"Pa 5f": 51, "Pa 6d": 37, "Ni 3d": 7, "As 4p": 1, "the rest": 4}, "states_at_the_fermi_level_per_eV_per_atom_of_its_element": {"Pa 6d": 0.2, "Pa 5f": 0.28, "Ni 3d": 0.037, "As 4s": 0.001, "As 4p": 0.006}}, "ground_state": {"method": "r²SCAN", "program": "our DFT code", "energy_above_hull_meV_per_atom": 0, "magnetic_order": "none"}, "notes_on_the_results": {"notes": ["Part of Pa 6d lies far down, among the s bands, which pull its lower mark down to −8.9 eV, so that isn't given as a value.", "No value is given for the mean density of states from −0.3 to 0 eV or from 0 to 0.3 eV, since the k-mesh may be too coarse for them.", "Within 1.5 eV of the Fermi level the density of states, per eV and atom and averaged over about 0.1 eV, is highest (6.57) at +0.90 eV. It stays above half of that from +0.48 to +1.08 eV. Within 1.5 eV of the Fermi level it is lowest (0.19) at the Fermi level.", "The remaining notes are on the crystal's structure and ground state.", "The ground state's bands, in r²SCAN, touch or overlap only slightly, and that functional can close a real gap."]}, "run_times": {"this_property": ["Our DFT code, r²SCAN single point with density of states (3 atoms, 900 k-points, 6,137-point k-mesh for the density of states): 38 s on 4 vCPUs (Intel Xeon)."]}}